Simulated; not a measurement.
{"title": "Sb dissolved in hexagonal MoC", "series": ["Guests in hexagonal MoC, between the sites", "Guests in hexagonal MoC, on the C site", "Guests in hexagonal MoC, on the Mo site", "Sb in conducting carbides, between the sites", "Sb in conducting carbides, on a metal's site", "Sb in conducting carbides, on a non-metal's site"], "method": "Plane-wave PAW DFT in our DFT code, in a neutral periodic cell of the ideal crystal, of fixed size, at 0 K, with no zero-point energy or spin–orbit coupling. The learned potentials PET-MAD-S 1.6 and PET-OMat-S 1.0 proposed starting structures, and give none of the values. r²SCAN relaxed them with quicker settings: a 2×2×2 k-mesh, a smearing of 0.2 eV, coarser grids, larger cores for a host's late metals, and plane waves that fade out around 390 eV. r²SCAN's energies are single points at those structures, on a 6×6×6 mesh (interpolated from a coarser one) with that cutoff at 450 eV and a search for lower electronic and magnetic states, and are extrapolated from a smearing of 0.1 eV to none. PBEsol, RPBE and optB86b-vdW gave single points on the coarse mesh, with spin only where r²SCAN has moments and with those structures stretched to each one's own lattice, and take r²SCAN's correction for the mesh.", "definitions": "A solution energy is that of putting one guest atom in the crystal, and is positive where that costs energy. The guest comes from rhombohedral Sb. A removed host atom goes to a reservoir at either of two limits. Each is where the host meets that pure element (body-centred cubic Mo; diamond) or, if that comes first, where the other element's vacancies cost nothing. Each method has its own limits, which are named as in r²SCAN. These are outer bounds, which ignore antisites, the host's other compounds and any that the guest would form. A relaxation volume is by how much the defect would swell the crystal at a fixed shape (which the bulk modulus also assumes), from the cell's pressure. The strain energy is roughly what that swelling would take off the solution energy, and hasn't been taken off. A route's highest saddle includes the making of any vacancy, and so is its activation energy in equilibrium, along its easiest direction. Routes and sites that aren't listed aren't compared, and may be lower.", "known_errors": "These solution energies haven't been checked against measurements. Interstitials' barriers in compounds haven't been checked against measurements. In compounds, activation energies were on average 51% off the measured ones, and 9 of 10 were too high. That misses our mark for the values. In tests, a final mesh 1.6 times as dense moved 9 solution energies by 0.03 eV on average (0.9% of their size, and 0.06 eV at most). Cells of twice the size moved 15 solution energies by 0.05 eV on average (1.4% of their size, and 0.19 eV at most). VASP in our DFT code's place moved 9 solution energies by 0.01 eV on average (0.3% of their size, and 0.03 eV at most).", "doubts": ["Some of these results are doubtful; see the notes after them."], "host": {"name": "hexagonal MoC", "structure": "WC type", "space_group": "P-6m2 (187)", "r²SCAN lattice constants, Å": [2.912, 2.912, 2.817], "r²SCAN bulk modulus, GPa": 365, "supercell": "128 sites, at least 11.27 Å from their images", "formation energy, eV per atom": {"r²SCAN": -0.21, "PBEsol": -0.23, "RPBE": -0.18, "optB86b-vdW": -0.23}, "r²SCAN mean Bader charges, e": {"Mo": 1.34, "C": -1.34}, "r²SCAN chemical potentials, in eV from the pure elements'": {"Mo-rich": {"Mo": 0.0, "C": -0.43}, "C-rich": {"Mo": -0.43, "C": 0.0}}}, "sites": {"on the Mo site": {"solution energy, eV": {"against pure Mo": {"r²SCAN": 5.94, "PBEsol": 5.74, "RPBE": 5.77, "optB86b-vdW": 5.85}, "Mo-rich": {"r²SCAN": 5.94, "PBEsol": 5.74, "RPBE": 5.77, "optB86b-vdW": 5.85}, "C-rich": {"r²SCAN": 5.51, "PBEsol": 5.29, "RPBE": 5.4, "optB86b-vdW": 5.4}}, "agreement": "r²SCAN, PBEsol, RPBE and optB86b-vdW put its value against pure Mo from 5.74 to 5.94 eV, a spread of 3% of r²SCAN's value.", "in r²SCAN": {"guest's nearest atoms' distances, Å": {"C": [2.32, 2.32, 2.32, 2.32, 2.32, 2.32], "Mo": [2.84, 2.84, 2.93, 2.93, 2.93, 2.93, 2.94, 2.94]}, "guest's Bader charge, e": 1.31, "guest's Bader volume, Å³": 13.2, "guest's moment, μB": 0.0, "relaxation volume, Å³": 5.4, "those distances in the perfect crystal, Å": {"C": [2.19, 2.19, 2.19, 2.19, 2.19, 2.19], "Mo": [2.82, 2.82]}, "guest's distance from the site, Å": 0.0, "largest move of a host atom, Å": 0.13, "strain energy of the fixed cell, eV": 0.03, "atoms around the guest (x y z from it, Å)": "C 1.53 -0.88 -1.51; C -1.53 -0.88 -1.51; C -1.53 -0.88 1.51; C 1.53 -0.88 1.51; C 0.00 1.77 -1.51; C 0.00 1.77 1.51; Mo 0.00 0.00 -2.84; Mo 0.00 0.00 2.84; Mo -1.46 -2.54 0.00; Mo 1.46 -2.54 0.00; Mo 2.93 0.00 0.00; Mo -2.93 0.00 0.00; Mo 1.47 2.54 0.00; Mo -1.47 2.54 0.00"}}, "on the C site": {"solution energy, eV": {"against pure C": {"r²SCAN": 7.52, "PBEsol": 7.31, "RPBE": 7.27, "optB86b-vdW": 7.32}, "Mo-rich": {"r²SCAN": 7.09, "PBEsol": 6.86, "RPBE": 6.9, "optB86b-vdW": 6.87}, "C-rich": {"r²SCAN": 7.52, "PBEsol": 7.31, "RPBE": 7.27, "optB86b-vdW": 7.32}}, "agreement": "r²SCAN, PBEsol, RPBE and optB86b-vdW put its value against pure C from 7.27 to 7.52 eV, a spread of 3% of r²SCAN's value.", "in r²SCAN": {"guest's nearest atoms' distances, Å": {"Mo": [2.42, 2.42, 2.42, 2.42, 2.42, 2.42], "C": [2.85, 2.85, 2.95, 2.95, 2.95, 2.95, 2.95, 2.95]}, "guest's Bader charge, e": -0.01, "guest's Bader volume, Å³": 15.0, "guest's moment, μB": 0.0, "relaxation volume, Å³": 19.0, "those distances in the perfect crystal, Å": {"Mo": [2.19, 2.19, 2.19, 2.19, 2.19, 2.19], "C": [2.82, 2.82]}, "guest's distance from the site, Å": 0.0, "largest move of a host atom, Å": 0.23, "strain energy of the fixed cell, eV": 0.31, "atoms around the guest (x y z from it, Å)": "Mo 1.62 0.94 1.53; Mo -1.62 0.94 1.53; Mo 1.62 0.94 -1.53; Mo -1.62 0.94 -1.53; Mo 0.00 -1.88 -1.53; Mo 0.00 -1.88 1.53; C 0.00 0.00 2.85; C 0.00 0.00 -2.85; C -2.95 0.02 0.00; C 2.95 0.02 0.00; C -1.46 -2.57 0.00; C 1.46 -2.57 0.00; C 1.49 2.55 0.00; C -1.49 2.55 0.00"}}, "added, as an interstitial": {"solution energy, eV": {"r²SCAN": 10.81, "PBEsol": 10.32, "RPBE": 10.46, "optB86b-vdW": 10.51}, "agreement": "r²SCAN, PBEsol, RPBE and optB86b-vdW put it from 10.32 to 10.81 eV, a spread of 5% of r²SCAN's value.", "in r²SCAN": {"form": "The guest is on a site of C, 0.01 Å from its centre. An atom of C (4.4 Å from the guest) lies off the sites, 1.58 Å from an atom of C.", "guest's nearest atoms' distances, Å": {"Mo": [2.42, 2.42, 2.42, 2.42, 2.42, 2.42], "C": [2.85, 2.85, 2.93, 2.95, 2.96, 2.96, 2.97, 3.0]}, "guest's Bader charge, e": -0.02, "guest's Bader volume, Å³": 15.1, "guest's moment, μB": 0.0, "relaxation volume, Å³": 23.4, "atoms around the guest (x y z from it, Å)": "Mo -1.63 0.93 1.52; Mo -1.63 0.93 -1.53; Mo 1.62 0.93 1.54; Mo 1.62 0.93 -1.54; Mo -0.01 -1.88 1.52; Mo -0.01 -1.88 -1.52; C -0.01 -0.01 2.85; C -0.01 -0.01 -2.85; C 1.49 2.53 0.00; C -1.50 2.53 0.00; C 1.44 -2.59 0.00; C -1.47 -2.57 0.00; C -2.97 0.01 0.00; C 3.00 -0.04 0.00", "strain energy of the fixed cell, eV": 0.47}}}, "compared": {"Mo-rich": {"lowest of these sites": {"r²SCAN": "Mo site", "PBEsol": "Mo site", "RPBE": "Mo site", "optB86b-vdW": "Mo site"}, "each route's highest saddle over the guest on its lowest site, eV": {"as an interstitial": {"r²SCAN": 9.3, "PBEsol": 9.38, "RPBE": 9.1, "optB86b-vdW": 9.19}, "by Mo vacancies": {"r²SCAN": 8.65, "PBEsol": 9.12, "RPBE": 8.2, "optB86b-vdW": 8.82}, "by C vacancies": {"r²SCAN": 6.01, "PBEsol": 5.97, "RPBE": 5.65, "optB86b-vdW": 5.79}}, "lowest of these routes": {"r²SCAN": "by C vacancies", "PBEsol": "by C vacancies", "RPBE": "by C vacancies", "optB86b-vdW": "by C vacancies"}}, "C-rich": {"lowest of these sites": {"r²SCAN": "Mo site", "PBEsol": "Mo site", "RPBE": "Mo site", "optB86b-vdW": "Mo site"}, "each route's highest saddle over the guest on its lowest site, eV": {"as an interstitial": {"r²SCAN": 9.73, "PBEsol": 9.84, "RPBE": 9.46, "optB86b-vdW": 9.64}, "by Mo vacancies": {"r²SCAN": 8.23, "PBEsol": 8.67, "RPBE": 7.83, "optB86b-vdW": 8.37}, "by C vacancies": {"r²SCAN": 7.29, "PBEsol": 7.32, "RPBE": 6.76, "optB86b-vdW": 7.14}}, "lowest of these routes": {"r²SCAN": "by C vacancies", "PBEsol": "by C vacancies", "RPBE": "by C vacancies", "optB86b-vdW": "by C vacancies"}}}, "notes_on_the_results": {"doubts": ["The route by Mo vacancies has doubts, which its own record lists."]}, "run_times": ["r²SCAN relaxation of the perfect supercell, in our DFT code (128 atoms): 54 s on 16 vCPUs (AMD EPYC).", "r²SCAN single points at the full cutoff, on the fine mesh with a search for lower electronic states, and on the coarse mesh, in our DFT code (128 atoms): 450 s on 16 vCPUs (AMD EPYC).", "single points in PBEsol, RPBE, optB86b-vdW, in our DFT code (128 atoms): 96 s on 8 vCPUs (AMD EPYC).", "relaxations of a reference crystal or molecule in each functional, in our DFT code, 8 runs (1 to 8 atoms): 5 to 57 s each on 8 vCPUs (AMD EPYC).", "a search for single sites' forms with the learned potential PET-OMat-S 1.0, which only proposes structures, 2 runs (128 atoms): 62 to 72 s each on 4 vCPUs (AMD EPYC).", "r²SCAN relaxations of one site, in our DFT code, 2 runs (128 atoms): 95 to 161 s each on 8 vCPUs (AMD EPYC 9755).", "r²SCAN single points at the full cutoff, on the fine mesh with a search for lower electronic states, and on the coarse mesh, in our DFT code, 8 runs (128 to 129 atoms): 28 to 46 s each on one H100.", "single points in PBEsol, RPBE, optB86b-vdW, in our DFT code, 3 runs (128 to 129 atoms): 11 to 34 s each on one H100.", "a search for forms and paths with the learned potential PET-OMat-S 1.0, which only proposes structures (129 atoms): 3,533 s on 8 vCPUs (AMD EPYC).", "a stretch of the search for the lowest path, which is many r²SCAN relaxations and elastic bands, in our DFT code, 2 runs (129 atoms): 863 to 2,089 s each on one H100.", "a search for forms and paths with the learned potential PET-MAD-S 1.6, which only proposes structures (129 atoms): 12,601 s on 8 vCPUs (AMD EPYC)."]}